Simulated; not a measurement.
{"formula": "K2ReH9", "space_group": "P-62m", "property": "an insulator's quasiparticle gap, as photoemission measures it", "method": {"name": "G₀W₀, starting from the crystal as relaxed in r²SCAN", "program": "dft", "settings": {"start": "r²SCAN"}, "as_run": ["G₀W₀ from r²SCAN, by the DFT code, on the structure that r²SCAN relaxed in the DFT code, with the screening's full dependence on frequency and without spin–orbit coupling or phonons."], "by_quantity": ["band gap, least direct gap: G₀W₀ from r²SCAN"], "in_general": "One step of many-body perturbation theory corrects a starting functional's band edges for screened exchange and correlation. Excitons, phonons and spin–orbit coupling, which usually lower absorption edges, are left out. Started from r²SCAN it averaged 0.1 eV above 24 simple solids' measured gaps, and started from HSE06 0.3, scattering by 0.2. From r²SCAN, shallow filled d levels left gaps too narrow, by 1.4 eV in CuCl and 0.5 in ZnO, probably partly because our basis is incomplete. The DFT code calculates the quasiparticle levels. Our own scripts extrapolate them in plane waves and k-points, interpolate the corrections onto the crystal's denser bands, and for heavy atoms may estimate spin–orbit coupling from its effect in r²SCAN."}, "notes": ["G₀W₀ from r²SCAN, by the DFT code, on the structure that r²SCAN relaxed in the DFT code, with the screening's full dependence on frequency and without spin–orbit coupling or phonons."], "values": {"band_gap_by_G₀W₀_from_r²SCAN_in_eV": 7.94, "least_direct_gap_by_G₀W₀_from_r²SCAN_in_eV": 8.04, "excess_of_the_least_direct_gap_over_the_band_gap_by_G₀W₀_from_r²SCAN_in_eV": 0.1}, "structure": {"cell": {"a": 9.508, "c": 5.516}, "sites": [["K", "3f", 0.408, 0, 0], ["K", "3g", 0.7372, 0, 0.5], ["Re", "1a", 0, 0, 0], ["Re", "2d", "1/3", "2/3", 0.5], ["H", "3f", 0.8241, 0, 0], ["H", "6i", 0.1271, 0, 0.2155], ["H", "6k", 0.1435, 0.51, 0.5], ["H", "12l", 0.2228, 0.6909, 0.2786]], "relaxed_in": "r²SCAN", "starting_structure": "a measured one from the Crystallography Open Database"}, "notes_on_the_results": {"notes": ["Band gap by G₀W₀: 7.94 eV, indirect, from A to Γ. The least direct gap is 8.04 eV, at H. In r²SCAN the valence-band top is at L, where G₀W₀'s band is too near its own top to tell which is higher. In r²SCAN the conduction-band bottom is at K, where G₀W₀'s band is too near its own bottom to tell which is lower.", "In r²SCAN, G₀W₀'s two edge states lie 5.74 eV apart. That is 0.08 eV more than r²SCAN's gap, so they aren't both r²SCAN's own band edges. With bare exact exchange in place of r²SCAN's exchange and correlation they would lie 12.9 eV apart, so screening takes back 5.0 eV. The quasiparticles' weights Z are 0.80 at the top and 0.84 at the bottom.", "Convergence: 16 k-points, with the screening and the empty bands cut off at 100 eV, give an unconverged 7.72 eV. Extrapolating the mesh, from 9 and 16 points, changes that by 0.00 eV. Extrapolating the basis, by runs with harder PAW files and cutoffs of up to 260 eV on a coarser mesh, and by a remainder that is fitted to higher cutoffs in small cells, changes it by +0.22 eV. The numerical error is about ±0.06 eV, mostly from the basis.", "Spin–orbit coupling narrows r²SCAN's gap by 0.11 eV. Its effect varies with k, and applied point by point it would leave G₀W₀ with about 7.81 eV."], "on_the_method": {"caveats": ["The numerical error is about ±0.06 eV, mostly from the basis."], "uncertainty_of_the_calculation": {"band gap": "0.06 eV"}}}, "run_times": {"this_calculation": ["G₀W₀@r²SCAN quasiparticle energies with their ground state, 3 runs (36 atoms): from 32 s (2 k-points, 1,044 bands, 100 eV screening cutoff) to 2.9 min (9 k-points, 1,044 bands, 100 eV screening cutoff) on 4 vCPUs (AMD EPYC), summing to 4.5 min.", "G₀W₀@r²SCAN quasiparticle energies with their ground state, 2 runs (36 atoms): 25 s (2 k-points, 2,162 bands, 165 eV screening cutoff) and 46 s (16 k-points, 1,044 bands, 100 eV screening cutoff) on 16 vCPUs (AMD EPYC).", "G₀W₀@r²SCAN quasiparticle energies with their ground state (36 atoms, 2 k-points, 4,195 bands, 260 eV screening cutoff): 72 s on 60 vCPUs (AMD EPYC).", "r²SCAN single point with band energies, 2 runs (36 atoms, 36 k-points): 13 s (bands at 4 k-points) and 15 s (bands at 3 k-points) on 4 vCPUs (AMD EPYC).", "r²SCAN+SOC single point with band energies (36 atoms, 36 k-points, with a search for the band edges over many further k-points): 53 s on 16 vCPUs (Intel Xeon).", "Together these used 2.1 vCPU-hours."]}}